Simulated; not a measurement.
{"material": "amorphous Nb₅₀La₃₅Hf₁₅ oxide", "nominal_atomic_percent": {"Hf": 4.88, "La": 11.38, "Nb": 16.26, "O": 67.48}, "how_its_cells_were_made": "The learned potential PET-MAD-S 1.6 cooled 6 melts of about 102 atoms (starting temperature 3800 to 4300 K) at 83 to 94 K/ps, with its pressure corrected to DFT's, to 45% of their starting temperature, and then to 300 K in a few ps. VASP, in r²SCAN+rVV10 without spin, then relaxed each glass's atoms and volume at 0 K. Springs kept the hot anions from pairing. So fast a quench leaves more disorder than a real glass has, and the composition may really crystallise or unmix.", "cell": "Number 4 of 6. One cell's values scatter about the glass's.", "atoms_in_the_cell": {"Hf": 5, "La": 11, "Nb": 17, "O": 69}, "structure": {"method": "A learned potential's quench, last relaxed in r²SCAN+rVV10 by our DFT code.", "cubic_cell_side_angstrom": 11.334, "positions_angstrom": {"Hf": [[0.87, 10.05, 7.7], [1.35, 1.33, 4.4], [8.65, 0.56, 3.6], [10.62, 2.54, 2.02], [6.96, 11.12, 9.32]], "La": [[4.67, 3.3, 10.06], [2.04, 0.33, 1.05], [1.24, 2.48, 9.75], [5.01, 0.2, 4.28], [10.12, 1.16, 6.93], [3.61, 3.35, 2.38], [4.02, 9.15, 10.38], [6.32, 6.49, 1.83], [8.97, 5.82, 6.15], [4.69, 5.59, 6.11], [1.08, 6.25, 8.62]], "Nb": [[1.07, 9.37, 4.56], [9.29, 3.66, 9.25], [7.34, 3.57, 4.24], [0.51, 6.03, 2.15], [7.67, 3.33, 0.72], [4.56, 9.39, 6.72], [1.35, 4.72, 5.56], [8.37, 9.72, 6.78], [0.45, 8.65, 11.21], [5.94, 0.56, 0.95], [3.03, 5.95, 0.01], [6.86, 5.84, 8.9], [8.31, 8.45, 10.46], [3.87, 8.27, 3.08], [9.21, 8.34, 2.76], [9.67, 0.63, 11.1], [3.84, 0.51, 8.4]], "O": [[9.18, 3.27, 7.48], [4.3, 0.8, 1.82], [7.72, 9.11, 8.66], [10.85, 4.57, 1.71], [3.65, 9.47, 4.98], [1.59, 10.89, 3.32], [11.28, 5.6, 6.64], [2.95, 10.0, 7.88], [4.88, 9.72, 2.66], [3.29, 1.73, 4.24], [8.28, 6.99, 3.5], [7.37, 3.85, 9.95], [8.39, 2.72, 2.42], [11.03, 4.32, 9.43], [5.86, 2.58, 0.78], [9.02, 4.29, 4.4], [10.45, 1.53, 3.91], [8.64, 10.37, 10.54], [10.98, 10.36, 0.0], [10.82, 7.72, 1.67], [2.04, 9.27, 0.57], [1.95, 8.08, 3.35], [6.86, 0.37, 2.47], [7.97, 0.32, 7.79], [9.95, 7.78, 10.28], [2.27, 5.35, 1.83], [6.36, 9.7, 6.14], [0.87, 2.9, 5.72], [5.97, 10.33, 11.21], [6.06, 4.29, 3.03], [10.73, 8.92, 3.99], [5.46, 1.2, 9.33], [6.72, 4.38, 5.78], [3.27, 7.09, 9.89], [7.21, 1.7, 4.62], [2.87, 2.49, 0.24], [2.45, 5.21, 7.04], [2.96, 4.68, 4.55], [8.78, 5.55, 8.69], [6.74, 7.17, 10.3], [3.08, 11.31, 10.16], [0.12, 1.56, 0.36], [7.63, 1.16, 11.07], [8.43, 9.92, 3.17], [3.22, 2.27, 8.44], [1.13, 8.56, 6.25], [9.54, 0.66, 1.65], [8.13, 8.23, 1.05], [1.22, 2.37, 2.64], [0.87, 0.62, 8.26], [5.27, 4.95, 8.5], [5.27, 10.14, 8.58], [4.95, 7.02, 3.89], [1.08, 6.72, 0.09], [10.16, 10.11, 7.59], [4.64, 5.06, 0.48], [8.91, 8.16, 6.08], [0.82, 11.09, 5.73], [0.51, 5.74, 3.98], [0.92, 8.7, 9.36], [9.44, 2.93, 0.07], [6.86, 6.61, 7.28], [8.91, 11.03, 5.42], [9.95, 1.64, 9.42], [4.06, 7.53, 1.27], [7.84, 5.11, 0.9], [4.32, 7.66, 7.12], [4.37, 0.3, 6.58], [2.43, 4.69, 10.1]]}}, "density": {"method": "The volume that VASP's r²SCAN+rVV10 gave after the learned potential's quench.", "known_error": "It was 4% from the measured density (root mean square) in 45 oxide glasses and dense films.", "g_per_cm3": 5.82}, "thermal_conductivity": {"method": "Calculated by the harmonic theory of Allen and Feldman, in r²SCAN+rVV10 without spin, by our plane-wave PAW DFT code. That relaxed the cell's atoms again at its volume, to 0.003 eV/Å, and found its force constants by perturbation theory, at 500 eV and Γ. They were interpolated to 4×4×4 wavevectors, with the long-ranged forces of the Born charges. A mode's diffusivity sums its couplings to the others by the heat flux, and we gave that sum's delta function a Gaussian's standard deviation of 0.98 meV, which is four spacings of the lower half of the modes. The modes have Bose–Einstein statistics, and the structure is frozen at every temperature. Anharmonicity, the long free paths of sound waves, any electrons' heat and a film's interfaces are left out.", "known_error": "It usually reads low, and it failed its check on films. For about 55 bulk oxide glasses at room temperature, it gave a median 0.8 of the measured value, and 0.65 to 1.1 for eight in ten. About a quarter of those were measured as diffusivities, which we multiplied by our own heat capacities. For 19 oxide and nitride films the median was 0.8 too, but that range was 0.5 to 1.6, and it predicted the changes between one laboratory's films no better than assuming none. In–Zn and In–Ga–Zn oxides read 0.45 to 0.75, and no oxide of Hf or Zr could be checked. Other temperatures are nearly unchecked, and the cold values can be much lower still, as Si₃N₄'s was at 100 K.", "at_300_k_w_per_m_k": 0.711, "along_x_y_and_z_at_300_k_w_per_m_k": [0.719, 0.71, 0.704], "by_temperature_w_per_m_k": {"100 K": 0.37, "150 K": 0.501, "200 K": 0.595, "250 K": 0.662, "300 K": 0.711, "400 K": 0.773, "500 K": 0.808, "600 K": 0.83}}, "dielectric_response": {"method": "Perturbation theory in r²SCAN+rVV10 by our DFT code, on a shifted 2×2×2 mesh, with the ions' part from the harmonic modes at Γ. One soft mode can dominate that part in a cell.", "known_error": "These weren't themselves checked against measurements. In 356 oxide cells both constants were a median 2% above those of a method in VASP, whose static constant erred by about 25% against measured oxides. That one was 1.6 to 1.8 times too high for five of nine films with much La or Zr, and only 0.4 to 0.6 of the four highest measured constants, those of Nb₂O₅, SrTa₂O₆, LaLuO₃ and a bismuth borate.", "electronic_dielectric_constant": 4.41, "static_dielectric_constant": 22.3, "mean_born_charges_e": {"Hf": 5.12, "La": 4.42, "Nb": 5.58, "O": -2.45}}, "run_times": ["r²SCAN+rVV10 relaxation, perturbation theory with a field and Allen–Feldman sums in our DFT code (102 atoms): 824 s on 16 vCPUs (AMD EPYC)."]}